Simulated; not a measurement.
{"formula": "NbCoRu", "space_group": "C2/m", "property": "orbital make-up of the electronic states", "method": {"name": "r²SCAN, with Löwdin's projections of the states", "program": "our DFT code", "known_error": "In our tests on 61 crystals, our DFT code and VASP agreed within 0.05 eV on a centre and 1 point on a share nine times in ten, but another choice of orbitals often changes a share by 10 to 60% of itself, and typically moves a centre by 0.1 eV, or by 0.3 for an early metal's d and 0.7 for a metal's p."}, "notes": ["Our DFT code projects the states on free atoms' orbitals, made orthogonal by Löwdin's method, and our own script averages over energy, so counts and shares are approximate.", "A shell's centre is the mean energy of the middle 80% of its filled states, over all its element's atoms, and its marks are the means around their 10% and 90% points. Its count includes its share of the bonds, so a formally empty shell has one too.", "Energies are from the Fermi level, and states are counted down to −12 eV, or −17 for Nb 4d. A shell may have gaps between its marks, so its centre is a mean and needn't be a level. Weight in a distant band can pull a mark far out, and the centre too.", "Densities of states are of both spins, and are converged to about 5%, except beside narrow peaks and in dips. Those at the Fermi level are averaged over about 0.1 eV, so beside a steep edge they take in its tail.", "The rest of the states lies in shells that aren't named, such as most elements' outer s, or in no orbital, as between the atoms. Most metals' empty p shells aren't projected on, so their neighbours' counts and shares take in part of that weight.", "The remaining notes are on the crystal's structure and ground state.", "r²SCAN puts the magnetic metals Cr, Fe and Co too low in energy beside many of their compounds, so one that has been made can seem unstable, most of all where that element is among its competing phases.", "r²SCAN can give a metal moments that are too large, or that the real one lacks, and can choose the wrong order."], "caution": "The crystal's structure or ground state is in some doubt; see the notes after the results.", "structure": {"cell": {"a": 8.158, "b": 3.897, "c": 5.452, "beta": 103.82}, "sites": [["Nb", "4i", 0.3485, 0, 0.1986], ["Co", "4i", 0.3252, 0, 0.6684], ["Ru", "2a", 0, 0, 0], ["Ru", "2c", 0, 0, 0.5]], "relaxed_in": "r²SCAN", "starting_structure": "a calculated one from the Alexandria database"}, "values": {"filled_shells": {"Nb 4d": {"electrons_per_atom": 4.2, "centre_eV": -2.96, "lower_mark_eV": -5.0, "upper_mark_eV": -0.8}, "Co 3d": {"electrons_per_atom": 7.7, "centre_eV": -2.27, "lower_mark_eV": -4.2, "upper_mark_eV": -0.7}, "Ru 4d": {"electrons_per_atom": 7.3, "centre_eV": -2.89, "lower_mark_eV": -4.8, "upper_mark_eV": -0.8}}, "states_at_the_fermi_level_per_eV_per_atom": 0.69, "mean_states_per_eV_per_atom_in_ranges_from_the_fermi_level": {"−1.5 to 0 eV": 1.14, "−0.3 to 0 eV": 0.83, "0 to 0.3 eV": 0.6, "0 to 1.5 eV": 0.8}, "shares_at_the_fermi_level_percent": {"Co 3d": 32, "Ru 4d": 31, "Nb 4d": 24, "the rest": 14}, "states_at_the_fermi_level_per_eV_per_atom_of_its_element": {"Nb 4d": 0.49, "Co 3d": 0.65, "Ru 4d": 0.63}}, "ground_state": {"method": "r²SCAN", "program": "our DFT code", "energy_above_hull_meV_per_atom": 104, "magnetic_order": "antiferromagnetic"}, "notes_on_the_results": {"notes": ["Within 1.5 eV of the Fermi level the density of states, per eV and atom and averaged over about 0.1 eV, is highest (1.63) at −1.40 eV. Within 1.5 eV of the Fermi level it is lowest (0.57) at +0.20 eV.", "The remaining notes are on the crystal's structure and ground state.", "Another structure of this formula, one from OQMD in space group P6_3/mmc, lies 68 meV per atom below the crystal.", "In its magnetic order, a distortion strains the crystal by up to 0.4% and shifts atoms by up to 0.02 Å, which is averaged out in the structure that is given."]}, "run_times": {"this_property": ["Our DFT code, r²SCAN single point with density of states, 2 runs (12 atoms, 336 k-points, 1,980-point k-mesh for the density of states, spin-polarised): 3.4 to 4.3 min each on 16 vCPUs (Intel Xeon)."]}}